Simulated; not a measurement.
{"formula": "LiPaF6", "space_group": "R-3", "property": "electric field gradients and quadrupole couplings", "method": {"name": "r²SCAN", "program": "dft", "known_error": "In our tests on 74 crystals, 83 quadrupole couplings of various elements lay typically 10% from the measured ones, and within 25% four times in five, though small ones can be far off."}, "notes": ["The gradients are for atoms at rest. Vzz is the tensor's principal value of largest size. A coupling is the size of eQVzz/h, for the isotope's tabulated quadrupole moment Q (Stone, IAEA, INDC(NDS)-0833, 2021). The gradients are calculated with harder PAW data than usual, which can change the gradients at elements other than Pa by about a tenth.", "Spin–orbit coupling is left out, which can move the gradients at and beside Pa. In our tests it moved some heavy elements' by next to nothing, and Bi's in Bi₂Se₃ by over half.", "The remaining notes are on the crystal's structure and ground state.", "Few compounds of Pa have been made, so a missing competing phase is likelier than usual.", "Where empty 5f levels set the gap, that in r²SCAN can be far narrower than a hybrid functional's, and we haven't tested it against measurement.", "With spin–orbit coupling a gap in r²SCAN is usually too narrow, so it needn't be nearer the real one than the gap without."], "values": {"sites": {"Li": {"Vzz_1e21_V_per_m2": -0.008, "asymmetry": 0.0, "isotope": "7Li", "quadrupole_coupling_size_MHz": 0.0081, "highest_NQR_line_MHz": 0.0041}, "Pa": {"Vzz_1e21_V_per_m2": -2.22, "asymmetry": 0.0, "Vzz_axis": "along c"}, "F": {"Vzz_1e21_V_per_m2": 3.74, "asymmetry": 0.17}}}, "structure": {"cell": {"a": 5.208, "c": 14.435}, "sites": [["Li", "3a", 0, 0, 0], ["Pa", "3b", 0, 0, 0.5], ["F", "18f", 0.0338, 0.3453, 0.5844]], "relaxed_in": "r²SCAN", "starting_structure": "a calculated one from the Open Quantum Materials Database"}, "ground_state": {"method": "r²SCAN", "program": "dft", "energy_above_hull_meV_per_atom": 0, "magnetic_order": "none"}, "run_times": {"this_property": ["r²SCAN single point with electric field gradients (8 atoms, 7×7×7 k-mesh, 800 eV cutoff): 47 s on 4 vCPUs (Intel Xeon)."]}}